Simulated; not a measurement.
{"formula": "BiZnO3", "space_group": "R3", "property": "Raman spectrum", "method": {"name": "harmonic modes at Γ, from force constants, Born charges and Raman tensors by perturbation theory in r²SCAN, with Placzek's formula for a powder's areas at 532 nm and 300 K, off resonance", "program": "The DFT code, with our own scripts for the modes, their symmetries and their areas", "known_error": "In our tests on 40 insulators, half of 110 measured Raman lines were met within 1.4%, and nine in ten within 7%; the line of largest area was the one that is measured strongest in 8 of 10 crystals (whose spectra we took from memory), and no efficiency was set against a measured one."}, "notes": ["Strongest means of largest area. Widths aren't calculated, and a narrow line may stand taller.", "Only a few kinds of bond are examined in naming a mode's motion, so it may also stretch others.", "The vibrations are calculated without spin–orbit coupling, which can shift them with such heavy atoms.", "The remaining notes are on the crystal's structure and ground state.", "The gap of an oxide of Zn, Cd, In or tetravalent Sn in r²SCAN is often half the real one."], "caution": "Some of these results are doubtful; see the notes after them.", "values": {"lines_allowed_by_symmetry": 18, "strongest_line_cm-1": 579, "strongest_line_percent_of_area": 46, "strongest_line_efficiency_1e-9_per_cm_per_sr": 9100, "total_efficiency_1e-9_per_cm_per_sr": 20000, "lines": [{"frequency_cm-1": 93, "symmetry": "A", "area_percent_of_strongest": 4, "kinetic_energy_and_motion": "Bi 82%"}, {"frequency_cm-1": 118, "symmetry": "E", "area_percent_of_strongest": "<1", "kinetic_energy_and_motion": "Bi 53%, Zn 38%"}, {"frequency_cm-1": 139, "symmetry": "A", "area_percent_of_strongest": 3, "kinetic_energy_and_motion": "Zn 87%"}, {"frequency_cm-1": 142, "symmetry": "E", "area_percent_of_strongest": 1, "kinetic_energy_and_motion": "Zn 57%, Bi 35%"}, {"frequency_cm-1": 171, "symmetry": "A", "area_percent_of_strongest": 5, "kinetic_energy_and_motion": "Zn 70%, O 24%; stretches Zn–O"}, {"frequency_cm-1": 172, "symmetry": "E", "area_percent_of_strongest": 7, "kinetic_energy_and_motion": "O 45%, Zn 39%, Bi 16%; stretches Zn–O"}, {"frequency_cm-1": 207, "symmetry": "E", "area_percent_of_strongest": 11, "kinetic_energy_and_motion": "O 64%, Zn 35%"}, {"frequency_cm-1": 244, "symmetry": "E", "area_percent_of_strongest": 9, "kinetic_energy_and_motion": "O 71%, Bi 22%"}, {"frequency_cm-1": 257, "symmetry": "A", "area_percent_of_strongest": 22, "kinetic_energy_and_motion": "O 64%, Bi 28%"}, {"frequency_cm-1": 291, "symmetry": "A", "area_percent_of_strongest": 3, "kinetic_energy_and_motion": "O 99%; stretches Bi–O"}, {"frequency_cm-1": 292, "symmetry": "E", "area_percent_of_strongest": 5, "kinetic_energy_and_motion": "O 97%; stretches Bi–O and Zn–O"}, {"frequency_cm-1": 338, "symmetry": "A", "area_percent_of_strongest": 2, "kinetic_energy_and_motion": "O 98%; stretches Zn–O"}, {"frequency_cm-1": 385, "symmetry": "E", "area_percent_of_strongest": 4, "kinetic_energy_and_motion": "O 98%; stretches Bi–O"}, {"frequency_cm-1": 439, "symmetry": "E", "area_percent_of_strongest": 3, "kinetic_energy_and_motion": "O 97%; stretches Bi–O and Zn–O"}, {"frequency_cm-1": 443, "symmetry": "A", "area_percent_of_strongest": 8, "kinetic_energy_and_motion": "O 98%; stretches Bi–O"}, {"frequency_cm-1": 510, "symmetry": "A", "area_percent_of_strongest": 20, "kinetic_energy_and_motion": "O 98%; stretches Bi–O and Zn–O"}, {"frequency_cm-1": 523, "symmetry": "E", "area_percent_of_strongest": 9, "kinetic_energy_and_motion": "O 97%; stretches Bi–O and Zn–O"}, {"frequency_cm-1": 579, "symmetry": "A", "area_percent_of_strongest": 100, "kinetic_energy_and_motion": "O 99%; stretches Bi–O and Zn–O"}], "optical_modes_by_where_symmetry_allows_them": {"Raman and infrared": "9A + 9E"}, "mean_electronic_permittivity": 6.46}, "structure": {"cell": {"a": 5.568, "c": 14.167}, "sites": [["Bi", "3a", 0, 0, 0], ["Bi", "3a", 0, 0, 0.2759], ["Zn", "3a", 0, 0, 0.4895], ["Zn", "3a", 0, 0, 0.771], ["O", "9b", 0.0138, 0.3126, 0.8756], ["O", "9b", 0.0292, 0.6181, 0.0458]], "relaxed_in": "r²SCAN", "starting_structure": "a calculated one from the Alexandria database"}, "ground_state": {"method": "r²SCAN", "program": "dft", "energy_above_hull_meV_per_atom": 116, "magnetic_order": "none"}, "notes_on_the_results": {"notes": ["In the vibration at 579 cm⁻¹, with the largest move of an atom taken as 0.1 Å, the first-order changes of length include −0.03 to +0.09 Å for Zn–O (2.02 to 2.26 Å long, and changing most at 2.02) and −0.10 to 0.00 Å for Bi–O (2.11 to 2.45 Å long, and changing most at 2.15).", "For the three strongest lines, the sites with at least 15% of the kinetic energy are: O2 (79%) and O1 (21%) in the A line at 579 cm⁻¹; O1 (42%), Bi2 (25%) and O2 (23%) in the A line at 257 cm⁻¹; O1 (56%) and O2 (42%) in the A line at 510 cm⁻¹. An element's sites are numbered in the structure's order.", "With a least direct gap of only 1.46 eV in r²SCAN, the Raman strengths are rough, and in our test a gap of 1.2 eV gave ZnO the wrong strongest line. They grow fast as a gap narrows, so any error in the gap shows in them, and a laser of 2.33 eV that is near the real gap, or above it, gives other strengths, by resonance.", "Polar modes are given at their transverse frequencies, with only the Raman area that is scattered within about 15 cm⁻¹ of those. Their longitudinal and oblique waves scatter at other frequencies, up to 587 cm⁻¹, and are left out of the lines, the total and the shares.", "A separate calculation of its harmonic spectrum, by frozen waves, found no imaginary mode at its own wavevectors.", "The remaining notes are on the crystal's structure and ground state.", "Another structure of this formula, one from the Materials Project in space group P2_1/c, lies 21 meV per atom below the crystal."]}, "run_times": {"this_property": ["r²SCAN DFPT Γ-point phonons, permittivity and Born charges with their ground state (10 atoms, 6×6×6 k-mesh, further k-points of its own for the field's response): 31 s on 16 vCPUs (AMD EPYC).", "r²SCAN DFPT Raman tensors and χ⁽²⁾ with their ground state (10 atoms, 4×4×4 k-mesh, 6×6×6 k-mesh for the density and further k-points of its own for the field's response): 83 s on 16 vCPUs (AMD EPYC).", "Together these used 30 vCPU-minutes."]}}